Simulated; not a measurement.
{"formula": "AgCu2PSe4", "space_group": "I-42m", "property": "point defect", "of": {"defect": "Se vacancy"}, "method": {"name": "DD-RSH-CAM supercell at one k-point, with the atoms held where r²SCAN left them after a search in PBEsol, and corrected for its size", "program": "VASP 6.6.1, with our DFT code for the band gap and the permittivities, and pydefect 0.10.1 for the correction", "known_error": "Seven anion vacancies' levels were 0.2 eV from measured ones on average."}, "notes": ["Those differ slightly, which adds to the error of any difference between the runs, and can by itself fail a check.", "The remaining notes are on the crystal's structure and ground state.", "r²SCAN puts Cu's and Ag's filled d levels too high, so such a compound's gap is typically 0.6 to 1.1 eV too narrow, and can close."], "caution": "Some of these results are doubtful; see the notes after them.", "structure": {"cell": {"a": 5.788, "c": 10.389}, "sites": [["Ag", "2a", 0, 0, 0], ["Cu", "4d", 0, 0.5, 0.25], ["P", "2b", 0, 0, 0.5], ["Se", "8i", 0.2214, 0.2214, 0.3693]], "relaxed_in": "r²SCAN", "starting_structure": "a calculated one from the Alexandria database"}, "values": {"host_band_gap_eV": 1.57, "stable_charges": [0], "further_charges_may_be_stable": true, "transition_levels": []}, "ground_state": {"method": "r²SCAN", "program": "our DFT code", "energy_above_hull_meV_per_atom": 0, "magnetic_order": "none"}, "notes_on_the_results": {"notes": ["Charges from +2 to 0 were calculated, in a supercell of 48 atoms whose images lie 10.5 Å apart. There, at one mean-value k-point, away from Γ, VASP relaxed six defect structures with PBEsol, and then, with r²SCAN, the best at each charge that the defect held. A relaxation stops, often at its first step in the second functional, once it is predicted to gain under 4 meV more in the first or 8 meV in the second, and that gain is counted. One that runs out of steps may have up to 50 meV left. The size correction (after Kumagai and Oba) uses a static permittivity of 12.1 to 12.3 by axis, from our DFT code's perturbation theory with r²SCAN. That functional gives this crystal a direct gap of only 0.53 eV, so the permittivity is a rough one, from a coarse k-mesh that avoids the points of high symmetry.", "VASP then ran DD-RSH-CAM on one of the defect's structures and on the perfect cell, with the atoms held. Those are the states that were stable in r²SCAN or might become so, and the hybrid hasn't tested any other charge. The valence-band top is the perfect cell's highest level, moved by r²SCAN's step from its k-point to the true top, and the gap of 1.6 eV is DD-RSH-CAM's by our DFT code. DD-RSH-CAM's share of exact exchange falls from 100% at short range to 9% at long range, which is the inverse of the crystal's electronic permittivity, and is half way between at 0.4 Å. In our tests DD-RSH-CAM gives Cu₂O its measured gap, but makes those of CuCl, CuBr and CuI 0.5 to 0.8 eV too wide.", "The defect is neutral at every Fermi level, with no level found in the gap. No positive state was found to be stable in the gap. No negative state was found to be stable in the gap.", "Counting from the valence-band top, the study from r²SCAN's energies, in HSE06's gap of 1.3 eV, has no level in the gap.", "At a charge of 0, its nearest P (at first 2.26 Å away) moves about 0.25 Å inwards, its 2 nearest Cu (at first 2.40 Å away) move about 0.8 Å outwards, and its nearest Ag (at first 2.65 Å away) moves about 0.7 Å outwards.", "At a charge of 0, DD-RSH-CAM leaves a force of 0.8 eV/Å, net of any in the perfect cell, on an atom, so that state might gain up to some tenths of an eV by relaxing.", "No run was made at a negative charge, since the search stops where PBEsol shows no level of the defect's own for more electrons, so such a state isn't ruled out."]}, "run_times": {"this_property": ["Our DFT code, r²SCAN DFPT permittivity and Born charges with their ground state (8 atoms, 245 k-points, further k-points of its own for the field's response): 48 s on 16 vCPUs (AMD EPYC).", "Our DFT code, RPA@r²SCAN dielectric matrix at one q-point with its ground state (8 atoms, 4 k-points, 726 empty bands, 150 eV screening cutoff): 12 s on 16 vCPUs (AMD EPYC).", "Our DFT code, DD-RSH-CAM single point (8 atoms, 5×5×5 k-mesh): 64 s on 16 vCPUs (AMD EPYC).", "Our DFT code, DD-RSH-CAM's screened stand-in single point with band energies (8 atoms, 5×5×5 k-mesh, bands at 4 k-points): 1.8 min on 16 vCPUs (AMD EPYC).", "Our DFT code, r²SCAN single point (8 atoms, 75 k-points): 7 s on 4 vCPUs (AMD EPYC).", "Our DFT code, HSE06 single point with band energies (8 atoms, 5×5×5 k-mesh, bands at 4 k-points): 80 s on 16 vCPUs (AMD EPYC).", "Our DFT code, r²SCAN single point with band energies (8 atoms, 5×5×5 k-mesh, bands at 4 k-points): 10 s on 4 vCPUs (AMD EPYC).", "Our DFT code, r²SCAN DFPT permittivity and Born charges with their ground state (8 atoms, 75 k-points): 11 min on 4 vCPUs (AMD EPYC).", "Our DFT code, r²SCAN DFPT Γ-point phonons with their ground state (8 atoms, 75 k-points): 11 min on 16 vCPUs (AMD EPYC).", "pydefect, finite-size charge corrections, 3 runs: 2 to 3 s each on 4 vCPUs (AMD EPYC), summing to 8 s.", "Its runs, timed or not, include those on the perfect crystal, and the semilocal search for the defect's structures."]}}